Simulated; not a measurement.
{"formula": "LaThTaN4", "space_group": "I4mm", "property": "relaxed structure and formation energy", "method": {"name": "r²SCAN", "program": "our DFT code", "known_error": "On compounds other than oxides and halides in our tests, it missed measured formation enthalpies by 0.06 eV per atom and volumes by 1.6% on average. Its competing phases and elements may have used any of our builds. Put on one zero, their energies agreed within 0.13 meV per atom in nine of ten, but about one magnetic run in fifty ended in another state."}, "notes": ["A learned potential took the relaxation's first steps, and DFT finished it. No distortion of lower symmetry was looked for, except any that an order of spins or orbitals brings, so the crystal may be unstable against one.", "The values with spin–orbit coupling rest on a further run, with no atom moved. All the others leave it out. In our tests on ThN and ThTe, the coupling raised the formation energy by 0.01 eV per atom in our DFT code, but by 0.06 and 0.03 in VASP.", "The hull is built from a list of measured and predicted phases of these elements, in the same method. Most of those were relaxed by a learned potential and then loosely by DFT, which in a few left the potential's cell as it was.", "In our tests the cohesive energies of 22 transition metals missed by 0.4 eV per atom on average, and a compound carries its elements' errors in proportion.", "In our tests the cohesive energies of Th to Cm missed by up to 1 eV per atom.", "A label such as N1 counts that element's sites, in the structure's order.", "The formation energy is relative to double hcp La, fcc Th, bcc Ta and N₂ molecules.", "Our list of phases has no other structure of this formula, so none was compared.", "Thorium has no stable isotope, so this crystal is radioactive."], "caution": "Some of these results are doubtful; see the notes after them.", "structure": {"cell": {"a": 4.005, "c": 12.818}, "sites": [["La", "2a", 0, 0, 0], ["Th", "2a", 0, 0, 0.2902], ["Ta", "2a", 0, 0, 0.6419], ["N", "2a", 0, 0, 0.4827], ["N", "2a", 0, 0, 0.8244], ["N", "4b", 0, 0.5, 0.1633]], "relaxed_in": "r²SCAN", "before_relaxation": {"source": "a calculated one from the Alexandria database", "space_group": "I4mm", "cell": {"a": 4.024, "c": 12.829}, "sites": [["La", "2a", 0, 0, 0], ["Th", "2a", 0, 0, 0.2902], ["Ta", "2a", 0, 0, 0.6421], ["N", "2a", 0, 0, 0.4818], ["N", "2a", 0, 0, 0.8251], ["N", "4b", 0, 0.5, 0.1638]]}}, "values": {"formation_energy_eV_per_atom": -1.666, "energy_above_hull_meV_per_atom": 11, "cohesive_energy_eV_per_atom": 6.95, "band_gap_eV": 0.45, "gap_is_direct": false, "least_direct_gap_eV": 0.57, "density_g_per_cm3": 9.82, "volume_Å3_per_atom": 14.68, "magnetic_order": "none", "formation_energy_with_spin_orbit_eV_per_atom": -1.664, "band_gap_with_spin_orbit_eV": 0.44, "least_direct_gap_with_spin_orbit_eV": 0.48, "dimensions_of_bonding": 3, "is_polar": true, "nearest_neighbours_Å": {"Ta–N": 2.02, "La–N": 2.25, "Th–N": 2.47}, "neighbours": {"La": "9 N (1 at 2.25, 4 at 2.84 and 4 at 2.90 Å), 4 Ta at 3.37 Å, 5 Th (1 at 3.72 and 4 at 3.90 Å) and 4 La at 4.00 Å", "Th": "9 N (1 at 2.47, 4 at 2.58 and 4 at 2.87 Å), 4 Ta at 3.41 Å, 5 La (1 at 3.72 and 4 at 3.90 Å) and 4 Th at 4.00 Å", "Ta": "6 N (4 at 2.02, 1 at 2.04 and 1 at 2.34 Å), 4 La at 3.37 Å and 4 Th at 3.41 Å [TaN₆ octahedron, uneven bonds, angles 82 to 98°]", "N1": "1 Ta at 2.04 Å, 1 Th at 2.47 Å and 4 La at 2.84 Å", "N2": "1 La at 2.25 Å, 1 Ta at 2.34 Å and 4 Th at 2.87 Å", "N3": "2 Ta at 2.02 Å (164° apart), 2 Th at 2.58 Å and 2 La at 2.90 Å"}, "lowest_mixture_of_other_formulas": [{"formula": "La3Ta2N6", "space_group": "I4/mmm", "share_of_atoms": 0.524, "formation_energy_eV_per_atom": -1.643, "structure_is_from": "the Materials Project"}, {"formula": "ThTaN3", "space_group": "Pnma", "share_of_atoms": 0.238, "formation_energy_eV_per_atom": -1.712, "structure_is_from": "the Materials Project"}, {"formula": "Th3N4", "space_group": "R-3m", "share_of_atoms": 0.222, "formation_energy_eV_per_atom": -1.84, "structure_is_from": "the Materials Project"}, {"formula": "N2", "space_group": "Pa-3", "share_of_atoms": 0.016, "formation_energy_eV_per_atom": -0.016, "structure_is_from": "the Materials Project"}], "energy_above_that_mixture_meV_per_atom": 11}, "notes_on_the_results": {"notes": ["With a gap as narrow as this crystal's, r²SCAN can put the wrong valley lowest, as it does in Ge.", "Through its 9 N, La shares faces with 4 La, 1 Th and 4 Ta, edges with 4 Th, and corners with 4 La, 4 Th and 1 Ta. Through its 9 N, Th shares faces with 1 La, 4 Th and 4 Ta, edges with 4 La, and corners with 4 La, 4 Th and 1 Ta. Through its 6 N, Ta shares faces with 4 La and 4 Th, and corners with 1 La, 1 Th and 4 Ta (Ta–N–Ta 164°).", "No moments survive from a start with parallel spins.", "The band gap is indirect, from a point near k = (0.16, 0.16, 0) to Γ. The least direct gap lies at Γ. Here k is in the reciprocal axes of the conventional cell.", "In r²SCAN, a gap as narrow as this crystal's is often half the real one, or less."]}, "run_times": {"relaxation_and_ground_state": ["The learned potential PET-MAD, first guess at the structure, which DFT may not use (7 atoms): 12 s on 4 vCPUs (AMD EPYC).", "Our DFT code, r²SCAN single point, 4 runs (7 atoms): from 10 s (147 k-points) to 19 s (512 k-points) on 4 vCPUs (Intel Xeon), summing to 52 s.", "Our DFT code, r²SCAN relaxation (7 atoms, 200 k-points, 7 steps): 21 s on 4 vCPUs (Intel Xeon).", "Our DFT code, r²SCAN single point with band energies, 2 runs (7 atoms, 243 k-points): 14 s (bands at 19 k-points) and 26 s (bands at 128 k-points) on 4 vCPUs (Intel Xeon).", "Our DFT code, r²SCAN+SOC single point with band energies (7 atoms, 147 k-points, bands at 9 k-points): 21 s on 4 vCPUs (Intel Xeon).", "Together these used 9.7 vCPU-minutes."]}}